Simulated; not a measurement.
{"formula": "CrTa3S6", "space_group": "P6_322", "property": "phonon-limited electrical resistivity", "method": {"name": "An attempt at harmonic phonons and their coupling to each spin's electrons by linear response in PBEsol, without spin–orbit coupling, and then at the Boltzmann equation with the spins held as they came out, whose result our own script scales to the converged plasma energies", "program": "dft"}, "notes": ["Magnons and disorder of the spins are left out. They add to the resistivity and mix the two spins' currents, the more so the nearer the ordering temperature is, which isn't calculated here. Spin–orbit coupling, which mixes the spins, is left out too, and may matter with Ta.", "These numbers are for spins that are held in order, which can itself make directions differ. If the real crystal orders only below 300 K, or not at all, then at 300 K its current isn't polarised, and any disordered moments may scatter more than the phonons do.", "It's in PBEsol since we don't run r²SCAN's linear response on magnets.", "The remaining notes are on the crystal's structure and ground state.", "Without a U, r²SCAN can turn an insulating sulfide or selenide with moments into a metal, as r²SCAN did GaV₄S₈ in our tests, though most such metals had no gap in HSE06 either.", "r²SCAN can give a metal moments that are too large, or that the real one lacks, and can choose the wrong order."], "caution": "Some of these results are doubtful; see the notes after them.", "structure": {"cell": {"a": 5.752, "c": 12.262}, "sites": [["Cr", "2c", "1/3", "2/3", 0.25], ["Ta", "2a", 0, 0, 0], ["Ta", "4f", "1/3", "2/3", 0.5032], ["S", "12i", 0.0017, 0.3334, 0.1282]], "relaxed_in": "r²SCAN", "starting_structure": "a calculated one from the Materials Project"}, "values": {"resistivity_300K_microohm_cm": null}, "ground_state": {"method": "r²SCAN", "program": "dft", "energy_above_hull_meV_per_atom": 0, "magnetic_order": "ferromagnetic"}, "notes_on_the_results": {"notes": ["No value is given. It is a semimetal or a poor metal, with a plasma energy of 1.10 eV and 0.14 states per eV per atom in PBEsol for both spins together, whose few or slow carriers depend too much on the functional and the mesh.", "The run's numbers follow all the same. They may be far off.", "The DFT code relaxed the crystal again in PBEsol, starting from the ground state's magnetic order, where its volume is 4.7% smaller. The moments within its atoms' spheres are 15% below the ground state's, and its net moment is 3.01 μB per formula unit, against the ground state's 3.04. Linear response gave its harmonic phonons and their coupling to each spin's electrons, on a mesh that stands for a supercell 11 Å wide.", "With the spins held as they came out, the Boltzmann equation gives a perfect crystal 59.0 μΩ cm from phonons at 300 K, as the inverse of its mean conductivity. It is 56.4 in the plane of a and b, and 65.1 along c. The mean free path, weighted by the current, is 118 nm.", "Carriers, in PBEsol: those of the majority spin have a plasma energy of 1.02 eV and 0.13 states per eV per atom, with λ = 0.17 and λ_tr = 0.18. Those of the minority have a plasma energy of 0.41 eV and 0.005 states per eV per atom, with λ = 0.012 and λ_tr = 0.013. λ_tr counts each collision by how much it turns the current.", "By Ziman's formula, each spin's conductivity goes as its plasma energy squared over λ_tr. If only phonons scatter, and no collision flips a spin, the current's spin polarisation is then −37% in the mean over directions, and runs from −47% to −12% with the direction.", "One spin has only small pockets, whose carriers have few states of that spin to scatter to. By Ziman's formula they carry 69% of the current and give 98% of the mean free path, and the other spin's own path is 5.71 nm. Such pockets depend much on the functional, and collisions that flip a spin would shorten their carriers' paths most. The resistivity rests on them too, and may be far too low. So the mean free path and the polarisation aren't among the values.", "By Drude's formula, the resistivity is scaled from the plasma energies on the Fermi surface's mesh to the converged ones. On half as many points along each axis of that mesh, it differs by up to 10%. For a spin that carries much of the current, the density of states on the mesh for the Fermi surface is 3% above the converged one, so λ is probably about as much too high. The phonons' own mesh wasn't refined. At q = (0, 0, 0.5) and q = (0.5, 0, 0.5) in the reciprocal axes of the cell that is given, where a distortion would double the primitive cell, the phonons are merely interpolated, so an instability there could be missed."], "on_the_method": {"known_error": "It leaves out magnons and disorder of the spins, and in our tests it gave 0.24 to 0.79 times the measured resistivities of seven magnets that are ordered at 300 K, and Fe's current a polarisation of 21%, against 77% measured in a film (arXiv:2412.20531). Those runs had passed the checks that this one failed."}}, "run_times": {"this_property": ["PBEsol single point (20 atoms, 32 k-points, spin-polarised): 15 s on 4 vCPUs (Intel Xeon).", "PBEsol single point (20 atoms, 405 k-points, spin-polarised): 16 s on 16 vCPUs (Intel Xeon).", "PBEsol relaxation (20 atoms, 147 k-points, spin-polarised, 6 steps): 20 s on 16 vCPUs (Intel Xeon).", "PBEsol DFPT electron–phonon coupling with its ground state and Boltzmann resistivity (20 atoms, 108 k-points, 4-point q-mesh, 2,048-point fine k- and q-mesh, spin-polarised): 43 min on 60 vCPUs (Intel Xeon).", "Together these used 44 vCPU-hours."]}}